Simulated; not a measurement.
{"formula": "CeCoIn5", "space_group": "P4/mmm", "property": "relaxed structure and ground state", "method": {"name": "r²SCAN", "program": "dft", "in_general": "The crystal is relaxed with density functional theory in a plane-wave PAW code, using r²SCAN, a meta-GGA functional, with spin. DFT starts from a learned potential's guess (PET-MAD or PET-OMat) where that lies near the starting structure, and from the starting structure too where the guess goes far. A few collinear magnetic orders are tried wherever a moment survives, and the relaxation keeps the starting symmetry unless such an order lowers it. All this is at 0 K, for perfectly ordered crystals, without zero-point energy, spin–orbit coupling, a Hubbard U or long-range dispersion forces.", "caveats": ["In our tests r²SCAN made most magnetic metals' net moments too large, a few by over half. A weak moment can be several times too large, and even a large one may not be real.", "r²SCAN puts the magnetic metals Cr, Fe and Co too low in energy beside many of their compounds, so one that has been made can seem unstable, most of all where that element is among its competing phases. In our tests, the formation energies of CoSb, Co₂P, Zr₂Co, HfCo₂, FeGe, FeSi and Cr₃Si lay about 0.1 to 0.2 eV per atom above measured ones, but those of Pt's alloys with Cr or Fe (CrPt₃, FePt, FePt₃ and Fe₃Pt) lay about as far below."]}, "notes": ["r²SCAN leaves the 4f electron of trivalent Ce at the Fermi level, which can make an insulator a metal. A partly filled 4f shell has several states in r²SCAN, and a calculation can end in one that is up to 0.1 eV per atom above the lowest. r²SCAN puts the magnetic metals Cr, Fe and Co too low in energy beside many of their compounds, so one that has been made can seem unstable, most of all where that element is among its competing phases. In our tests, the formation energies of CoSb, Co₂P, Zr₂Co, HfCo₂, FeGe, FeSi and Cr₃Si lay about 0.1 to 0.2 eV per atom above measured ones, but those of Pt's alloys with Cr or Fe (CrPt₃, FePt, FePt₃ and Fe₃Pt) lay about as far below.", "In our tests r²SCAN made most magnetic metals' net moments too large, a few by over half. A weak moment can be several times too large, and even a large one may not be real."], "values": {"volume_Å3_per_atom": 22.99, "density_g_per_cm3": 7.98, "formation_energy_eV_per_atom": -0.33, "cohesive_energy_eV_per_atom": 3.29, "band_gap_eV": 0.0, "magnetic_order": "antiferromagnetic", "net_spin_moment_μB_per_formula_unit": 0.0, "largest_atomic_spin_moment_μB": 1.06}, "structure": {"cell": {"a": 4.635, "c": 7.492}, "sites": [["Ce", "1a", 0, 0, 0], ["Co", "1b", 0, 0, 0.5], ["In", "1c", 0.5, 0.5, 0], ["In", "4i", 0, 0.5, 0.3089]], "relaxed_in": "r²SCAN", "starting_structure": "a measured one from the Crystallography Open Database", "before_relaxation": {"space_group": "P4/mmm", "cell": {"a": 4.601, "c": 7.54}, "sites": [["Ce", "1a", 0, 0, 0], ["Co", "1b", 0, 0, 0.5], ["In", "1c", 0.5, 0.5, 0], ["In", "4i", 0, 0.5, 0.3103]]}}, "measured": ["Measured at an unlisted temperature: a = 4.601 Å and c = 7.540 Å (Izvestiya Akademii Nauk SSSR, Metally, page 213, 1989; COD 1524640). The relaxed volume is 0.8% larger. In the measured cell, the relaxed fractional coordinates put every atom within 0.02 Å of its measured place."], "notes_on_the_results": {"notes": ["Relaxed CeCoIn₅: space group P4/mmm, 7 atoms in the primitive cell, 22.99 Å³ per atom, 7.98 g/cm³", "Neighbours: Ce has 12 In at 3.28 Å. Co has 8 In at 2.72 Å [cube]. In1 has 8 In at 3.28 Å and 4 Ce at 3.28 Å [cuboctahedron]. In2 has 2 Co at 2.72 Å, 7 In (1 at 2.86 and 6 at 3.28 Å) and 2 Ce at 3.28 Å. The shortest Ce–Co distance is 3.75 Å.", "Formation energy: −0.330 eV per atom, from fcc Ce (space group Fm-3m), ferromagnetic fcc Co (space group Fm-3m, lower in r²SCAN than its usual form) and tetragonal In (space group I4/mmm).", "Magnetism: antiferromagnetic, with no net moment. Co spins are opposed in all of the Co–Co pairs at 4.64 Å and in none at 6.55 Å. Ce spins are opposed in all of the Ce–Ce pairs at 4.64 Å and in none at 6.55 Å. The spins form alternating (110) layers, 3.3 Å apart. The moments within atomic spheres, whose radii are about 0.4 of each atom's shortest bond and so grow with it, are Ce ±0.98, Co ±1.06 μB.", "This is the lowest state found from seven collinear starts. On the structure relaxed from parallel spins, rougher runs with fewer k-points give the states these energies in meV per Ce or Co atom, by the share of pairs that are opposed: this order (all of Co–Co at 4.61 Å and all of Ce–Ce at 4.61 Å), −16.9; all of Ce–Ce at 4.61 Å (no moment on Co), −6.3; half of Co–Co at 4.61 Å and half of Ce–Ce at 4.61 Å (0.5 μB on Co), −4.5; parallel (0.1 μB on Co), 0. With each relaxed and with the full k-points, this state lies 23 meV per Ce or Co atom below the state that parallel spins led to. The list leaves out further states, from −2.3 up.", "Band gap (r²SCAN): none, so it is a metal. The density of states at the Fermi level, averaged over about 0.1 eV, is 0.47 per eV per atom."]}, "run_times": {"this_calculation": ["r²SCAN single point, 9 runs: from 9 s (7 atoms, 192 k-points, light settings) to 3.7 min (14 atoms, 96 k-points, spin-polarised, light settings) on 4 vCPUs (AMD EPYC), summing to 13 min.", "r²SCAN single point, 2 runs (14 atoms, spin-polarised): 37 s (288 k-points) and 40 s (128 k-points, light settings) on 16 vCPUs (Intel Xeon).", "r²SCAN relaxation, 3 runs (spin-polarised): from 62 s (14 atoms, 128 k-points, 5 steps) to 2.6 min (7 atoms, 576 k-points, 4 steps) on 16 vCPUs, summing to 4.7 min.", "r²SCAN single point with band energies (14 atoms, 288 k-points, bands at 88 k-points, spin-polarised): 57 s on 16 vCPUs (Intel Xeon).", "Together these used 2.7 vCPU-hours."]}}